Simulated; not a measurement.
{"formula": "Cd3CoCl8", "space_group": "R-3m", "property": "band gap", "method": {"name": "HSE06, without phonons or spin–orbit coupling", "program": "dft", "known_error": "In our tests on 44 magnetic insulators of 3d metals, HSE06 missed the measured gap, mostly an edge of absorption, by 0.7 eV on average, and was usually too wide."}, "notes": ["Whether the gap is direct is judged in the zone of the magnetic cell, which is twice as large as the crystal's primitive cell and folds its bands.", "Excitations within a partly filled d shell can absorb light far below this gap.", "The remaining notes are on the crystal's structure and ground state.", "r²SCAN+U+rVV10 can choose the wrong magnetic order, or give one to a crystal that really has none."], "values": {"band_gap_eV": 4.41, "gap_type": "direct", "least_direct_gap_eV": 4.41, "sizes_of_the_largest_moments_within_atomic_spheres_μB": {"Co": 2.71}}, "structure": {"cell": {"a": 7.543, "c": 17.402}, "sites": [["Cd", "9d", 0.5, 0, 0.5], ["Co", "3b", 0, 0, 0.5], ["Cl", "6c", 0, 0, 0.2496], ["Cl", "18h", 0.1574, 0.8426, 0.5798]], "relaxed_in": "r²SCAN+U+rVV10 (U = 2.3 eV on Co)", "starting_structure": "a calculated one from the Alexandria database"}, "ground_state": {"method": "r²SCAN+U+rVV10", "program": "dft", "energy_above_hull_meV_per_atom": 11, "band_gap_eV": 3.35, "magnetic_order": "antiferromagnetic"}, "notes_on_the_results": {"notes": ["The remaining notes are on the crystal's structure and ground state.", "The crystal's relaxation began in space group C2/m with 12 atoms in the primitive cell, and ended within 0.03 Å of the higher symmetry of space group R-3m.", "The spins lie 7.3 Å or more apart and hardly couple, so they would be paramagnetic at all but the lowest temperatures."]}, "run_times": {"this_property": ["HSE06 single point with band energies (24 atoms, 12 k-points, bands at 6 k-points, spin-polarised): 2.1 min on 16 vCPUs (Intel Xeon)."]}}